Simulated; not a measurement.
{"formula": "YPuBr5", "space_group": "P2_1/m", "property": "electric field gradients and quadrupole couplings", "method": {"name": "r²SCAN+rVV10", "program": "dft", "known_error": "In our tests on 74 crystals, none a known magnet or with a U, 83 quadrupole couplings lay typically 10% from the measured ones, but small ones can be far off, and in four salts with nearly degenerate d orbitals Fe's Mössbauer splittings were mostly 1.6 to 3 times too large."}, "notes": ["The gradients are for atoms at rest. Vzz is the tensor's principal value of largest size. A coupling is the size of eQVzz/h, for the isotope's tabulated quadrupole moment Q (Stone, IAEA, INDC(NDS)-0833, 2021). A site's number counts its element's sites in the structure's order.", "Spin–orbit coupling is left out, which can move the gradients at and beside Pu. In our tests it moved some heavy elements' by next to nothing, and Bi's in Bi₂Se₃ by over half.", "The gradients are those of the magnetic state, whose order, uneven filling of the orbitals or slight distortion can give a site a gradient or an asymmetry that the structure's symmetry forbids. Where it makes a site's atoms differ, the largest is given. An NQR line leaves out the hyperfine field of that order, which would split it.", "The remaining notes are on the crystal's structure and ground state.", "A partly filled 5f shell has several states in r²SCAN, and a calculation can end in one that is up to 0.1 eV per atom above the lowest, with another gap and another ranking of the magnetic orders. In our tests, r²SCAN's volumes for metals with moments on plutonium ran from 6% too small to 10% too large.", "The ground state's moments on plutonium are the spins alone, without the orbital moments that spin–orbit coupling brings. The real moments on plutonium, and their order, may be quite different, and in many such metals they vanish.", "DFT can miss strong correlation in the 5f bands of plutonium, so the real states at the Fermi level may be quite different.", "The ground state's two gaps alone don't show whether spin–orbit coupling has inverted the bands.", "Without a U, r²SCAN+rVV10 can turn an insulating oxide or halide with moments into a metal.", "r²SCAN+rVV10 can give a metal moments that are too large, or that the real one lacks, and can choose the wrong order."], "caution": "Some of these results are doubtful; see the notes after them.", "values": {"sites": {"Y": {"Vzz_1e21_V_per_m2": -2.86, "asymmetry": 0.18}, "Pu": {"Vzz_1e21_V_per_m2": null}, "Br1": {"Vzz_1e21_V_per_m2": -17.4, "asymmetry": 0.35, "Vzz_axis": "at 89° to its shortest bond (to Y)", "isotope": "79Br", "quadrupole_coupling_size_MHz": 130, "highest_NQR_line_MHz": 66.1}, "Br2": {"Vzz_1e21_V_per_m2": -4.94, "asymmetry": 0.5, "Vzz_axis": "at 70° to its shortest bond (to Y)", "isotope": "79Br", "quadrupole_coupling_size_MHz": 36.9, "highest_NQR_line_MHz": 19.2}, "Br3": {"Vzz_1e21_V_per_m2": -5.38, "asymmetry": 0.38, "Vzz_axis": "at 73° to its shortest bond (to Y)", "isotope": "79Br", "quadrupole_coupling_size_MHz": 40.1, "highest_NQR_line_MHz": 20.5}, "Br4": {"Vzz_1e21_V_per_m2": -4.93, "asymmetry": 0.8, "Vzz_axis": "at 65° to its shortest bond (to Pu)", "isotope": "79Br", "quadrupole_coupling_size_MHz": 36.8, "highest_NQR_line_MHz": 20.3}, "Br5": {"Vzz_1e21_V_per_m2": -9.42, "asymmetry": 0.72, "Vzz_axis": "along a", "isotope": "79Br", "quadrupole_coupling_size_MHz": 70.3, "highest_NQR_line_MHz": 38.1}}}, "structure": {"cell": {"a": 7.777, "b": 4.053, "c": 13.26, "beta": 89.22}, "sites": [["Y", "2e", 0.079, 0.25, 0.1549], ["Pu", "2e", 0.5692, 0.25, 0.6562], ["Br", "2e", 0.1557, 0.25, 0.7838], ["Br", "2e", 0.1417, 0.25, 0.3671], ["Br", "2e", 0.4462, 0.25, 0.1737], ["Br", "2e", 0.6681, 0.25, 0.4313], ["Br", "2e", 0.8114, 0.25, 0.9875]], "relaxed_in": "r²SCAN+rVV10", "starting_structure": "a calculated one from the Alexandria database"}, "ground_state": {"method": "r²SCAN+rVV10", "program": "dft", "energy_above_hull_meV_per_atom": 0, "magnetic_order": "ferromagnetic", "kind_of_order_is_decided_in_this_method": false}, "notes_on_the_results": {"notes": ["In 10²¹ V/m², Vzz comes out as −10.9 (asymmetry 0.88) at Pu. That isn't given as a value, since the f shell may be partly filled, and this calculation can't be relied on for which of its orbitals are filled.", "By Löwdin's projections, Br1's p orbital along the axis of Vzz holds 1.89 electrons, and the two across it 1.75 each on average; Br3's p orbital along the axis of Vzz holds 1.80 electrons, and the two across it 1.75 each on average; Br5's p orbital along the axis of Vzz holds 1.84 electrons, and the two across it 1.76 each on average. These counts move charge from anions to cations, so they compare only between sites with like neighbours, and to about 0.03 electron. In our tests an imbalance of under 0.2 electron followed the gradient poorly.", "At Y, a coarser mesh of k-points may change the gradient by up to a quarter, or by 0.04 × 10²¹ V/m² where it is small.", "Where the asymmetry is near 1, Vzz's sign and axis say little.", "The remaining notes are on the crystal's structure and ground state.", "The crystal's strongest bonds, judged by their lengths, formed layers before its relaxation, and now form a three-dimensional network.", "The magnetic order is undecided, since the lowest states are too close to rank with confidence."]}, "run_times": {"this_property": ["r²SCAN+rVV10 single point with electric field gradients, 2 runs (14 atoms, spin-polarised): 2.4 min (210 k-points) and 3.5 min (432 k-points) on 16 vCPUs (Intel Xeon).", "r²SCAN+rVV10 single point (14 atoms, 224 k-points, spin-polarised): 3.3 min on 16 vCPUs (Intel Xeon).", "Together these used 2.4 vCPU-hours."]}}